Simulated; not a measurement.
{"material": "amorphous SiO₂/largely crystalline HfO₂ with an oxide layer of 75% Sr and 25% Tc", "family": "dipole layers between amorphous silica and largely crystalline hafnia", "design": {"dopant": "Tc", "codopant": "Sr", "share": 75}, "added_cations_1e14_per_cm2": {"Sr": 5.44, "Tc": 1.81}, "method": "Learned potentials made this structure. NEP89 quenched the two films, and PET-MAD relaxed them, and then, with every mass set to 25 u, melted the middle of the stack at 5000 K, held it at 3200 K for 4.5 ps, cooled it to 1400 K in 9 ps and then to 100 K, and relaxed it. r²SCAN at 500 eV (PAW, Γ point, dipole correction) then relaxed it for up to 12 steps, towards 0.12 eV/Å. Atoms tagged 0 stayed where the potentials put them, and those tagged 2 moved as one body. The undoped stacks' and crystalline oxides' values were calculated beforehand in the DFT code, with the same PAW files. A threshold shift is the vacuum step of a blank, which is the same stack with a layer of HfO₂, less this stack's. In trials with Tc alone, no chain of bonds joined the silica to the hafnia in 8 of 11 cells. The shift of such a cell is that of two separate faces with the oxide between them, and not of a bonded gate stack.", "check_against_measurements": "This method missed its check: for six elements, differences between mean shifts were 0.32 V off, where 0.25 was allowed and predicting no change gives 0.44. That supports a large change's direction, and not its size. The other quantities are unchecked. Measured with Sr alone, in other stacks: the most negative of five caps of unknown dose (Kirsch et al., Applied Physics Letters, 2008), whose shifts were 0.25 to 0.6 V in size (Sivasubramani et al., VLSI Symposium 2007). No measured shift was compared for Tc.", "limits": "There is no silicon channel, gate metal or fixed charge, and the layer was put at the interface by hand. The potentials have no explicit long-range electrostatics. PET-MAD's energies favour large dipoles more than r²SCAN's do, so it probably exaggerates differences between layers. The slab's free faces can set its gap. The melt's height is fixed by an assumed volume for each oxide, which the added thickness mostly repeats.", "note": "This is one small glass. Its step scatters from glass to glass by 0.6 to 1.2 V, depending on the layer, so only the mean of many is a prediction. A state's shares are as the DFT code divides it among the atoms, and another division would give other shares.", "zero_of_the_shifts": "The blank only adds HfO₂ to HfO₂, which should shift nothing, yet its vacuum step lies 0.26 ± 0.05 V from that of the stack with no layer, for an unknown cause. So the zero of these shifts is unsure by about that much, and those from the blank were mostly more negative than the measured ones.", "threshold_shift_of_all_cells_V": {"mean": -0.883, "standard_error": 0.09, "cells": 110, "mean_from_the_stack_with_no_layer": -0.602}, "r2SCAN": {"vacuum_step_hafnia_less_silica_eV": 0.924, "slab_gap_eV": 1.214, "highest_filled_state_shares": {"O": 0.96, "Si": 0.0, "Hf": 0.04, "Sr": 0.0, "Tc": 0.0}, "lowest_empty_state_shares": {"O": 0.46, "Si": 0.0, "Hf": 0.03, "Sr": 0.0, "Tc": 0.51}, "threshold_shift_V": -2.532, "largest_force_left_eV_per_angstrom": 0.275, "dopants": {"Sr": {"effective_coordination_number": 6.08, "oxygen_bond_angstrom": 2.569, "share_of_its_oxygens_on_Si": 0.3, "share_of_its_oxygens_on_Hf": 0.67}, "Tc": {"effective_coordination_number": 4.01, "oxygen_bond_angstrom": 1.728, "share_of_its_oxygens_on_Si": 0.0, "share_of_its_oxygens_on_Hf": 0.38}}, "Si_O_Si_bridges": 45, "oxygens_on_one_Si": 6, "O_O_bonds": 0}, "structure_from_the_learned_potentials": {"cell_angstrom": [10.5, 10.5, 30.0], "elements": "O O O Si O Si O Si O O O Si Si O Si O Si O O Si O O O Si Si O O O Si Si O Si O Si O Si O Si O Si O O Si O Si O O O O Si O O O O O O O O O O Si O Si O Si O O O O O Si O Hf Hf O Hf O O O O O O Hf O Hf Hf O Hf O Hf O O O O O Hf Hf Hf O O Hf O Hf O O O O Hf Hf O O O Hf O O O Hf O O Hf O O O Hf O O O O O O Hf O Hf O O O Hf O O Hf O O Hf O O O O O Sr O O O Tc Sr Sr Sr Sr Sr O O O O O Tc O", "tags": "111010011010001111101001000000111001010101100100101101010011110010001110222112122122121111221112111212121121212122121122212221212111212212121221111111111111111111111", "positions_angstrom": [[2.635, 5.857, 10.182], [3.412, 1.455, 11.882], [4.608, 0.497, 9.953], [3.048, 6.274, 8.612], [5.883, 6.175, 10.127], [3.704, 4.766, 6.147], [3.866, 1.414, 7.657], [3.622, 0.011, 11.095], [0.829, 4.413, 17.926], [5.513, 8.206, 5.532], [6.672, 5.006, 12.203], [8.765, 9.824, 6.465], [5.03, 0.634, 8.474], [2.208, 0.648, 5.708], [1.549, 6.103, 14.51], [4.719, 9.56, 11.893], [5.655, 7.399, 9.095], [7.569, 10.025, 11.487], [8.505, 1.48, 9.992], [8.962, 6.721, 6.656], [4.31, 6.443, 12.196], [8.94, 5.704, 7.936], [10.147, 10.12, 5.62], [2.99, 5.609, 11.768], [7.987, 1.631, 8.451], [7.657, 6.452, 5.685], [0.04, 3.918, 9.093], [5.44, 9.821, 7.582], [5.764, 9.775, 5.975], [8.961, 4.293, 8.732], [2.13, 7.509, 15.041], [6.251, 9.095, 11.404], [0.861, 1.476, 9.294], [3.611, 1.467, 6.057], [2.461, 5.691, 5.544], [5.847, 6.313, 11.744], [8.666, 0.412, 7.654], [8.79, 2.027, 13.411], [1.766, 6.825, 7.79], [0.964, 10.372, 9.328], [6.324, 6.992, 7.729], [8.013, 4.221, 10.132], [3.815, 2.88, 11.073], [6.371, 1.542, 8.524], [6.106, 6.777, 6.124], [9.528, 0.849, 12.429], [8.414, 3.063, 7.802], [5.112, 5.533, 5.721], [2.228, 4.828, 15.3], [1.471, 6.856, 6.182], [6.197, 8.723, 9.823], [10.106, 9.906, 10.192], [4.819, 0.511, 5.38], [3.386, 4.059, 12.106], [8.879, 8.308, 7.061], [5.449, 3.08, 10.816], [3.632, 4.993, 7.767], [3.628, 3.132, 5.734], [2.256, 9.962, 10.36], [0.733, 3.237, 11.507], [8.952, 0.283, 11.0], [6.579, 7.694, 12.189], [1.202, 9.896, 6.127], [1.726, 8.403, 5.647], [6.921, 3.656, 11.293], [1.096, 9.805, 7.731], [4.09, 7.516, 8.81], [7.354, 10.024, 5.648], [7.683, 2.699, 12.351], [2.772, 3.045, 9.832], [1.079, 2.952, 9.987], [10.402, 6.494, 5.914], [4.121, 9.423, 24.186], [9.377, 9.418, 24.198], [5.267, 0.67, 24.62], [2.353, 9.514, 20.461], [1.696, 3.968, 20.903], [0.341, 2.418, 22.801], [7.087, 2.426, 18.536], [5.593, 5.922, 22.801], [5.263, 4.172, 24.615], [3.923, 3.773, 19.179], [4.117, 5.919, 24.185], [8.123, 2.418, 22.615], [5.564, 9.647, 20.344], [1.458, 0.67, 23.083], [6.673, 3.817, 20.816], [2.168, 8.062, 16.959], [3.378, 2.53, 16.319], [7.079, 7.37, 19.048], [0.344, 9.42, 22.803], [8.118, 5.921, 22.614], [4.015, 0.588, 20.219], [9.47, 3.518, 20.189], [1.948, 2.011, 18.599], [1.453, 7.668, 23.079], [7.897, 1.539, 16.777], [2.908, 2.37, 20.466], [7.678, 6.047, 14.456], [2.827, 0.674, 24.559], [2.532, 0.78, 17.024], [0.02, 7.664, 24.613], [6.13, 4.341, 18.96], [5.263, 7.67, 24.616], [9.819, 3.155, 13.884], [6.794, 0.662, 21.008], [8.081, 0.67, 24.576], [2.745, 4.374, 17.378], [4.118, 2.419, 24.188], [7.093, 3.438, 15.835], [2.866, 5.916, 22.596], [10.453, 6.031, 14.549], [1.454, 4.168, 23.081], [2.872, 9.431, 22.598], [2.779, 6.347, 17.774], [5.598, 9.423, 22.806], [7.952, 2.193, 20.421], [3.409, 9.567, 16.75], [2.824, 4.171, 24.554], [9.375, 2.415, 24.198], [0.338, 5.917, 22.798], [6.603, 7.891, 20.946], [8.078, 7.67, 24.571], [6.709, 4.17, 23.097], [0.02, 4.167, 24.616], [0.188, 8.38, 16.898], [2.871, 2.418, 22.597], [5.002, 4.39, 16.892], [2.824, 7.672, 24.548], [1.549, 0.834, 21.004], [9.868, 9.524, 18.438], [5.458, 6.165, 19.146], [9.372, 5.916, 24.197], [7.591, 8.86, 14.508], [8.077, 4.169, 24.571], [8.127, 9.428, 22.615], [0.043, 2.706, 18.784], [0.024, 0.667, 24.618], [1.425, 7.764, 20.93], [6.713, 0.671, 23.1], [8.239, 1.233, 14.698], [5.597, 2.42, 22.807], [6.708, 7.671, 23.098], [4.915, 3.16, 14.154], [9.459, 0.95, 19.339], [1.474, 9.742, 18.588], [5.725, 1.369, 16.305], [9.063, 7.983, 19.314], [9.752, 5.027, 12.453], [1.796, 5.961, 12.808], [9.494, 2.65, 17.092], [7.857, 5.398, 18.622], [6.909, 7.424, 15.155], [3.358, 6.135, 20.29], [9.893, 5.908, 20.482], [9.944, 9.696, 14.947], [1.769, 2.683, 14.001], [9.184, 5.009, 16.413], [5.241, 7.354, 14.94], [6.421, 9.232, 18.671], [8.74, 10.268, 16.975], [1.246, 0.775, 15.623], [3.948, 8.479, 20.025], [5.356, 3.009, 15.764], [7.331, 7.339, 16.835]]}, "structure_after_r2SCAN": {"cell_angstrom": [10.5, 10.5, 30.0], "elements": "O O O Si O Si O Si O O O Si Si O Si O Si O O Si O O O Si Si O O O Si Si O Si O Si O Si O Si O Si O O Si O Si O O O O Si O O O O O O O O O O Si O Si O Si O O O O O Si O Hf Hf O Hf O O O O O O Hf O Hf Hf O Hf O Hf O O O O O Hf Hf Hf O O Hf O Hf O O O O Hf Hf O O O Hf O O O Hf O O Hf O O O Hf O O O O O O Hf O Hf O O O Hf O O Hf O O Hf O O O O O Sr O O O Tc Sr Sr Sr Sr Sr O O O O O Tc O", "tags": "111010011010001111101001000000111001010101100100101101010011110010001110222112122122121111221112111212121121212122121122212221212111212212121221111111111111111111111", "positions_angstrom": [[2.612, 5.858, 10.141], [3.384, 1.467, 11.823], [4.592, 0.454, 9.931], [3.048, 6.274, 8.612], [5.866, 6.149, 10.091], [3.704, 4.766, 6.147], [3.866, 1.414, 7.657], [3.622, 0.005, 11.099], [0.672, 4.385, 17.645], [5.513, 8.206, 5.532], [6.604, 4.965, 12.158], [8.765, 9.824, 6.465], [5.03, 0.634, 8.474], [2.208, 0.648, 5.708], [1.456, 6.23, 14.378], [4.734, 9.564, 11.885], [5.652, 7.394, 9.094], [7.569, 10.038, 11.427], [8.534, 1.487, 9.965], [8.962, 6.721, 6.656], [4.288, 6.464, 12.15], [8.94, 5.704, 7.936], [10.147, 10.12, 5.62], [2.962, 5.638, 11.727], [7.987, 1.631, 8.451], [7.657, 6.452, 5.685], [0.04, 3.918, 9.093], [5.44, 9.821, 7.582], [5.764, 9.775, 5.975], [8.961, 4.293, 8.732], [2.13, 7.568, 14.966], [6.26, 9.097, 11.385], [0.862, 1.469, 9.281], [3.611, 1.467, 6.057], [2.461, 5.691, 5.544], [5.819, 6.289, 11.707], [8.666, 0.412, 7.654], [8.77, 2.02, 13.359], [1.766, 6.825, 7.79], [0.97, 10.368, 9.336], [6.324, 6.992, 7.729], [7.996, 4.227, 10.111], [3.797, 2.897, 11.038], [6.371, 1.542, 8.524], [6.106, 6.777, 6.124], [9.562, 0.9, 12.361], [8.414, 3.063, 7.802], [5.112, 5.533, 5.721], [1.949, 4.851, 15.082], [1.471, 6.856, 6.182], [6.202, 8.716, 9.804], [10.107, 9.89, 10.174], [4.819, 0.511, 5.38], [3.351, 4.088, 12.045], [8.879, 8.308, 7.061], [5.415, 3.073, 10.742], [3.632, 4.993, 7.767], [3.628, 3.132, 5.734], [2.252, 9.947, 10.365], [0.715, 3.257, 11.472], [8.962, 0.294, 10.982], [6.577, 7.665, 12.121], [1.202, 9.896, 6.127], [1.726, 8.403, 5.647], [6.883, 3.626, 11.258], [1.096, 9.805, 7.731], [4.09, 7.516, 8.81], [7.354, 10.024, 5.648], [7.643, 2.645, 12.276], [2.754, 3.049, 9.791], [1.077, 2.949, 9.968], [10.402, 6.494, 5.914], [3.813, 9.617, 23.588], [9.07, 9.612, 23.6], [4.96, 0.864, 24.022], [2.196, 9.799, 19.898], [1.484, 4.066, 20.279], [0.034, 2.612, 22.203], [6.997, 2.58, 17.998], [5.285, 6.116, 22.203], [4.956, 4.367, 24.017], [3.959, 3.98, 18.848], [3.809, 6.114, 23.587], [7.816, 2.613, 22.017], [5.374, 9.796, 19.687], [1.151, 0.864, 22.485], [6.475, 4.022, 20.241], [2.401, 8.084, 16.939], [3.319, 2.542, 15.813], [7.04, 7.508, 18.548], [0.036, 9.614, 22.205], [7.811, 6.116, 22.016], [3.808, 0.718, 19.856], [9.323, 3.553, 19.7], [2.114, 2.328, 18.065], [1.146, 7.863, 22.481], [8.064, 1.325, 16.648], [2.919, 2.615, 19.974], [7.626, 6.015, 14.254], [2.52, 0.869, 23.96], [2.46, 0.823, 16.546], [-0.287, 7.859, 24.015], [6.077, 4.505, 18.335], [4.955, 7.865, 24.018], [9.71, 3.24, 13.814], [6.504, 0.834, 20.396], [7.774, 0.865, 23.978], [2.598, 4.271, 17.079], [3.81, 2.614, 23.59], [7.102, 3.431, 15.366], [2.559, 6.111, 21.998], [10.353, 6.385, 14.315], [1.147, 4.362, 22.483], [2.564, 9.625, 22.0], [2.767, 6.229, 17.516], [5.291, 9.617, 22.208], [7.72, 2.377, 19.912], [3.439, 9.688, 16.332], [2.516, 4.366, 23.956], [9.068, 2.61, 23.6], [0.031, 6.111, 22.2], [6.122, 8.014, 20.336], [7.77, 7.865, 23.973], [6.401, 4.365, 22.499], [-0.287, 4.361, 24.017], [0.408, 8.133, 17.042], [2.563, 2.612, 21.999], [4.943, 4.311, 16.437], [2.517, 7.866, 23.95], [1.231, 1.159, 20.293], [9.862, 9.472, 18.229], [5.421, 6.35, 18.354], [9.065, 6.11, 23.599], [8.001, 8.808, 14.016], [7.77, 4.364, 23.973], [7.82, 9.622, 22.017], [0.098, 2.546, 18.651], [-0.283, 0.862, 24.02], [1.224, 8.064, 20.259], [6.405, 0.866, 22.502], [8.206, 1.182, 14.591], [5.29, 2.615, 22.209], [6.4, 7.866, 22.5], [4.973, 2.925, 13.767], [9.143, 0.954, 18.868], [1.342, 10.241, 18.062], [5.712, 1.296, 15.962], [8.912, 8.018, 19.116], [9.676, 5.094, 12.365], [1.741, 6.055, 12.683], [9.64, 2.44, 16.811], [7.838, 5.526, 18.077], [7.11, 7.565, 14.799], [3.591, 6.402, 19.87], [10.123, 5.905, 19.592], [10.332, 9.225, 14.785], [1.701, 2.665, 13.759], [9.284, 4.787, 16.06], [5.439, 7.758, 14.696], [6.44, 9.427, 18.127], [8.94, 10.033, 16.62], [1.238, 0.682, 15.088], [3.619, 8.736, 18.976], [5.438, 2.905, 15.388], [7.592, 7.608, 16.451]]}, "run_times": ["melt and quench of 2 cells with the learned potential PET-MAD, 64 runs (165 atoms): 2,570 to 5,866 s each on 4 vCPUs (AMD EPYC, Intel Xeon).", "r²SCAN relaxation, 127 runs (165 atoms): 171 to 1,228 s each on 16 vCPUs (AMD EPYC, Intel Xeon).", "HSE06 single point, 4 runs (165 atoms): 699 to 2,235 s each on 16 vCPUs (AMD EPYC, Intel Xeon)."]}